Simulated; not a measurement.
{"formula": "Pt2SnS6", "space_group": "C2/m", "property": "point defect", "of": {"defect": "N on S's site", "site": ["S", "4i", 0.3257, 0, 0.9016]}, "method": {"name": "HSE06 supercell at one k-point, with the atoms held where r²SCAN+rVV10 left them after a search in PBEsol, and corrected for its size", "program": "VASP 6.6.1, with our DFT code for the band gap and the permittivities, and pydefect 0.10.1 for the correction"}, "notes": ["Only the nearest neighbours are listed, so longer bonds may be left out.", "The remaining notes are on the crystal's structure and ground state.", "The gap in r²SCAN+rVV10 is typically 20 to 30% too narrow, by our tests."], "values": {"host_band_gap_eV": 1.93, "stable_charges": [0, -1], "transition_levels": [{"charges": "0/-1", "above_valence_band_eV": 1.12, "below_conduction_band_eV": 0.8}]}, "structure": {"cell": {"a": 11.417, "b": 3.579, "c": 9.937, "beta": 113.78}, "sites": [["Pt", "4i", 0.3312, 0, 0.6641], ["Sn", "2a", 0, 0, 0], ["S", "4i", 0.0165, 0, 0.2647], ["S", "4i", 0.3206, 0, 0.42], ["S", "4i", 0.3257, 0, 0.9016]], "relaxed_in": "r²SCAN+rVV10", "starting_structure": "a calculated one from the Alexandria database"}, "ground_state": {"method": "r²SCAN+rVV10", "program": "our DFT code", "energy_above_hull_meV_per_atom": 0, "magnetic_order": "none"}, "notes_on_the_results": {"notes": ["Charges from +1 to −1 were calculated, in a supercell of 54 atoms whose images lie 10.7 Å apart. There, at one mean-value k-point, away from Γ, VASP relaxed twelve defect structures with PBEsol, and then, with r²SCAN+rVV10, the best at each charge that the defect held. A relaxation stops, often at its first step in the second functional, once it is predicted to gain under 4 meV more in the first or 8 meV in the second, and that gain is counted. One that runs out of steps may have up to 50 meV left. The size correction (after Kumagai and Oba) uses a static permittivity of 6.4 to 16.0 by axis. Of three sites it is on the one that is lowest at a charge of −1, by 0.30 and 0.63 eV in PBEsol. Its other charges were started only there, and on another site its levels may differ.", "VASP then ran HSE06 on three of the defect's structures and on the perfect cell, with the atoms held. Those are the states that were stable in r²SCAN or might become so, and the hybrid hasn't tested any other charge. The valence-band top is the perfect cell's highest level, moved by r²SCAN's step from its k-point to the true top, and the gap of 1.9 eV is HSE06's by our DFT code. These values leave out spin–orbit coupling, which widens the ground state's gap by 0.02 eV.", "As the Fermi level rises through the gap, the defect's charge goes from 0 to −1. (0/−1) lies 1.12 eV above the valence-band top and 0.80 eV below the conduction-band bottom. No positive state was found to be stable in the gap.", "Counting from the valence-band top, the study from r²SCAN+rVV10's energies, in the same gap, has (0/−1) at 1.05 eV.", "At a charge of −1, it has 1 Pt at 2.12 Å and 2 Sn at 2.13 Å, where S had 1 Pt at 2.39 Å and 2 Sn at 2.56 Å, and lies 0.5 Å off the site. At a charge of 0, with one unpaired electron and 73% of the atoms' spin on one N, it has 1 Pt at 2.06 Å and 2 Sn at 2.18 Å, where S had 1 Pt at 2.39 Å and 2 Sn at 2.56 Å, and lies 0.7 Å off the site."], "on_the_method": {"known_error": "Only two deep acceptors' levels were checked, which were 0.06 and 0.13 eV deeper than measured."}}, "run_times": {"this_property": ["Our DFT code, r²SCAN single point, 2 runs (9 atoms): 9 s (54 k-points) and 17 s (240 k-points) on 4 vCPUs (AMD EPYC).", "Our DFT code, r²SCAN single point with band energies, 4 runs (9 atoms, 54 k-points): from 10 s (bands at 15 k-points) to 17 s (bands at 103 k-points) on 4 vCPUs (AMD EPYC), summing to 50 s.", "Our DFT code, HSE06 single point with band energies (9 atoms, 120 k-points, bands at 8 k-points): 2.9 min on 16 vCPUs (Intel Xeon).", "Our DFT code, r²SCAN single point with band energies (9 atoms, 135 k-points, bands at 4 k-points): 14 s on 4 vCPUs (Intel Xeon).", "Our DFT code, r²SCAN DFPT Γ-point phonons, permittivity and Born charges with their ground state (9 atoms, 120 k-points, further k-points of its own for the field's response): 1.8 min on 16 vCPUs (Intel Xeon).", "pydefect, finite-size charge corrections, 13 runs: 2 to 4 s each on 4 vCPUs (Intel Xeon), summing to 32 s.", "Its runs, timed or not, include those on the perfect crystal, and the semilocal search for the defect's structures."]}}